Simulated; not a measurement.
{"formula": "Sr2CaRhO6", "space_group": "P2_1/c", "property": "band gap", "method": {"name": "HSE06, without phonons or spin–orbit coupling", "program": "dft", "known_error": "In our one test on a magnet of a 4d or 5d metal HSE06's gap was about 2 eV wider than the measured one, and in 44 magnetic insulators of 3d metals it missed by 0.7 eV on average."}, "notes": ["Coordinates of k are in the reciprocal axes of the conventional cell.", "The remaining notes are on the crystal's structure and ground state.", "r²SCAN can choose the wrong magnetic order, or give one to a crystal that really has none."], "caution": "Some of these results are doubtful; see the notes after them.", "structure": {"cell": {"a": 5.735, "b": 5.843, "c": 9.931, "beta": 124.85}, "sites": [["Sr", "4e", 0.26, 0.045, 0.75], ["Ca", "2a", 0, 0, 0], ["Rh", "2d", 0.5, 0, 0.5], ["O", "4e", 0.1938, 0.0223, 0.2718], ["O", "4e", 0.2701, 0.6895, 0.0391], ["O", "4e", 0.3582, 0.2306, 0.0441]], "relaxed_in": "r²SCAN", "starting_structure": "a calculated one from the Alexandria database"}, "values": {"band_gap_eV": 1.32, "gap_type": "indirect", "valence_top_at": "zone-boundary point k = (0, 0.5, 0.5)", "conduction_bottom_at": "zone-boundary point k = (0, 0, 0.5)", "least_direct_gap_eV": 1.42, "least_direct_gap_at": "zone-boundary point k = (0, 0, 0.5)"}, "ground_state": {"method": "r²SCAN", "program": "dft", "energy_above_hull_meV_per_atom": 0, "band_gap_eV": 0.51, "magnetic_order": "antiferromagnetic"}, "notes_on_the_results": {"notes": ["HSE06 can hold up moments and open a false gap in a compound of a 4d or 5d metal that is really a metal, as many ruthenates and molybdates are.", "The remaining notes are on the crystal's structure and ground state.", "The ground state leaves out spin–orbit coupling, which is strong on Rh, and can change or remove the moments, and with them the order and any gap."]}, "run_times": {"this_property": ["HSE06 single point with band energies (20 atoms, 36 k-points, bands at 9 k-points, spin-polarised): 3.3 min on 16 vCPUs (AMD EPYC)."]}}